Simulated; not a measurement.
{"material": "amorphous Ga₀.₇La₀.₃O₁.₅ on GaN", "family": "amorphous insulators on GaN and silicon carbide", "design": {"channel": "GaN", "host": "Ga", "guest": "La", "share": 0.3, "nitrogen": 0}, "what": "one periodic stack of amorphous Ga₀.₇La₀.₃O₁.₅ and GaN(0001), with two interfaces", "formula": "Ga152La14H18N120O78", "method": "Quenched from the melt with the learned potential PET-MAD, and partly relaxed in r²SCAN with the channel's inner planes held. The barriers use this stack's line-up, HSE06 edges for the channel, and dielectric-dependent PBE0 edges for the vibrating glass. The channel is two mirrored halves, whose backs are capped with hydrogen and face each other across a gap.", "check_against_measurements": {"summary": "Barriers for holes were compared with 18 photoemission values from three groups, mostly of simple oxides on GaN. A change of insulator within one group's values was 0.63 eV off, against 1.03 eV for predicting no change, but among the metal oxides alone it was hardly better than predicting no change. Barriers for electrons failed the same check (1.6 eV off, no better than no change), and oxynitrides, the interface's own dipole and the other properties are unchecked.", "properties": {"barrier for holes": {"bar": "missed, with an error in a change of 0.63 eV, where 0.5 was allowed and predicting no change gives 1.03", "least_change_taken_as_resolved": "0.65 eV"}}, "failed": {"barrier for electrons": "an error in a change of 1.63 eV, against a bar of 0.50 and 1.60 for predicting no change"}}, "known_limit": "Against 12 measured cases on GaN and SiC, ten of this method's conduction edges were within about 0.8 eV, as often high as low. MgO's was about 3 eV too low, and that of an oxide of Al and Ti 1.5 eV too high. So a change in the barrier for electrons between insulators was no better than predicting none.", "caveats": ["By our own rule, a cell is partly crystallised if its cations' strongest Bragg peak is over half a perfect crystal's. Glassy ones have 0.15 to 0.4 of it, and some lie between.", "The hybrid's gaps of these glasses can miss those of real films by about 2 eV either way. Silica's is 9.9 eV against a measured 8.9 (Afanas'ev and Stesmans, 2000), and MgO's barriers on GaN are 2.3 eV for holes and 0.1 for electrons, against a measured 1.2 and 2.8 (Supardan and colleagues, 2019)."], "against_photoemission": "This very pair wasn't compared. In the check's Ga₂O₃ on GaN, the insulator's conduction edge over the channel's valence edge is 0.38 eV below one group's measured value, and the barrier for holes is within 0.1 eV of one group's measured value. This design may miss by another amount.", "quench_ps": 13.8, "partly_crystallised": false, "strongest_bragg_peak_of_the_cations": 0.354, "barriers_ev": {"electrons": 1.306, "holes": 0.606}, "r2scan_gap_at_one_k_point_ev": 2.086, "largest_force_left_ev_angstrom": 0.133, "structure_from_learned_potential": {"lattice_angstrom": [[9.567, 5.524, 0.0], [-9.567, 5.524, 0.0], [0.0, 0.0, 47.401]], "sites_fractional": [["Ga", 0.9985, 0.5012, 0.5909], ["Ga", 0.165, 0.8317, 0.5899], ["Ga", 0.9971, 0.0005, 0.5899], ["Ga", 0.1667, 0.3353, 0.592], ["Ga", 0.3351, 0.6686, 0.5913], ["Ga", 0.3298, 0.1625, 0.5926], ["Ga", 0.4981, 0.4983, 0.5937], ["Ga", 0.6658, 0.8352, 0.5949], ["Ga", 0.4932, 0.9956, 0.5886], ["Ga", 0.662, 0.331, 0.5896], ["Ga", 0.8346, 0.6674, 0.5937], ["Ga", 0.8335, 0.1682, 0.588], ["N", 0.1659, 0.6659, 0.5777], ["N", 0.3291, 0.9989, 0.5769], ["N", 0.1656, 0.1678, 0.5789], ["N", 0.3342, 0.5003, 0.5785], ["N", 0.5021, 0.8329, 0.5782], ["N", 0.495, 0.3302, 0.5785], ["N", 0.6674, 0.6683, 0.5807], ["N", 0.8298, 0.9978, 0.5777], ["N", 0.6628, 0.165, 0.5771], ["N", 0.8305, 0.4999, 0.5789], ["N", 0.9973, 0.8327, 0.5781], ["N", 0.0011, 0.3363, 0.5777], ["Ga", 0.1671, 0.6666, 0.5368], ["Ga", 0.3325, 0.0004, 0.5363], ["Ga", 0.167, 0.1673, 0.5373], ["Ga", 0.3339, 0.4999, 0.5375], ["Ga", 0.5009, 0.8326, 0.537], ["Ga", 0.4986, 0.3331, 0.5373], ["Ga", 0.6668, 0.6671, 0.5385], ["Ga", 0.8321, 0.9984, 0.5367], ["Ga", 0.666, 0.1666, 0.5362], ["Ga", 0.8333, 0.5007, 0.5371], ["Ga", 0.9992, 0.8327, 0.5369], ["Ga", 0.0012, 0.3344, 0.5366], ["N", 0.0, 0.5, 0.5236], ["N", 0.1667, 0.8333, 0.5236], ["N", 0.0, 0.0, 0.5236], ["N", 0.1667, 0.3333, 0.5236], ["N", 0.3333, 0.6667, 0.5236], ["N", 0.3333, 0.1667, 0.5236], ["N", 0.5, 0.5, 0.5236], ["N", 0.6667, 0.8333, 0.5236], ["N", 0.5, 0.0, 0.5236], ["N", 0.6667, 0.3333, 0.5236], ["N", 0.8333, 0.6667, 0.5236], ["N", 0.8333, 0.1667, 0.5236], ["Ga", 0.0, 0.5, 0.4823], ["Ga", 0.1667, 0.8333, 0.4823], ["Ga", 0.0, 0.0, 0.4823], ["Ga", 0.1667, 0.3333, 0.4823], ["Ga", 0.3333, 0.6667, 0.4823], ["Ga", 0.3333, 0.1667, 0.4823], ["Ga", 0.5, 0.5, 0.4823], ["Ga", 0.6667, 0.8333, 0.4823], ["Ga", 0.5, 0.0, 0.4823], ["Ga", 0.6667, 0.3333, 0.4823], ["Ga", 0.8333, 0.6667, 0.4823], ["Ga", 0.8333, 0.1667, 0.4823], ["N", 0.1667, 0.6667, 0.4688], ["N", 0.3333, 1.0, 0.4688], ["N", 0.1667, 0.1667, 0.4688], ["N", 0.3333, 0.5, 0.4688], ["N", 0.5, 0.8333, 0.4688], ["N", 0.5, 0.3333, 0.4688], ["N", 0.6667, 0.6667, 0.4688], ["N", 0.8333, 1.0, 0.4688], ["N", 0.6667, 0.1667, 0.4688], ["N", 0.8333, 0.5, 0.4688], ["N", 0.0, 0.8333, 0.4688], ["N", 1.0, 0.3333, 0.4688], ["Ga", 0.1667, 0.6667, 0.4275], ["Ga", 0.3333, 1.0, 0.4275], ["Ga", 0.1667, 0.1667, 0.4275], ["Ga", 0.3333, 0.5, 0.4275], ["Ga", 0.5, 0.8333, 0.4275], ["Ga", 0.5, 0.3333, 0.4275], ["Ga", 0.6667, 0.6667, 0.4275], ["Ga", 0.8333, 1.0, 0.4275], ["Ga", 0.6667, 0.1667, 0.4275], ["Ga", 0.8333, 0.5, 0.4275], ["Ga", 0.0, 0.8333, 0.4275], ["Ga", 1.0, 0.3333, 0.4275], ["N", 0.0, 0.5, 0.414], ["N", 0.1667, 0.8333, 0.414], ["N", 0.0, 0.0, 0.414], ["N", 0.1667, 0.3333, 0.414], ["N", 0.3333, 0.6667, 0.414], ["N", 0.3333, 0.1667, 0.414], ["N", 0.5, 0.5, 0.414], ["N", 0.6667, 0.8333, 0.414], ["N", 0.5, 0.0, 0.414], ["N", 0.6667, 0.3333, 0.414], ["N", 0.8333, 0.6667, 0.414], ["N", 0.8333, 0.1667, 0.414], ["Ga", 0.0, 0.5, 0.3728], ["Ga", 0.1667, 0.8333, 0.3728], ["Ga", 0.0, 0.0, 0.3728], ["Ga", 0.1667, 0.3333, 0.3728], ["Ga", 0.3333, 0.6667, 0.3728], ["Ga", 0.3333, 0.1667, 0.3728], ["Ga", 0.5, 0.5, 0.3728], ["Ga", 0.6667, 0.8333, 0.3728], ["Ga", 0.5, 0.0, 0.3728], ["Ga", 0.6667, 0.3333, 0.3728], ["Ga", 0.8333, 0.6667, 0.3728], ["Ga", 0.8333, 0.1667, 0.3728], ["N", 0.1667, 0.6667, 0.3592], ["N", 0.3333, 1.0, 0.3592], ["N", 0.1667, 0.1667, 0.3592], ["N", 0.3333, 0.5, 0.3592], ["N", 0.5, 0.8333, 0.3592], ["N", 0.5, 0.3333, 0.3592], ["N", 0.6667, 0.6667, 0.3592], ["N", 0.8333, 1.0, 0.3592], ["N", 0.6667, 0.1667, 0.3592], ["N", 0.8333, 0.5, 0.3592], ["N", 0.0, 0.8333, 0.3592], ["N", 1.0, 0.3333, 0.3592], ["H", 0.3333, 1.0, 0.3377], ["H", 0.1667, 0.1667, 0.3377], ["H", 0.3333, 0.5, 0.3377], ["H", 0.5, 0.8333, 0.3377], ["H", 0.6667, 0.6667, 0.3377], ["H", 0.6667, 0.1667, 0.3377], ["H", 0.8333, 0.5, 0.3377], ["H", 0.0, 0.8333, 0.3377], ["H", 1.0, 0.3333, 0.3377], ["Ga", 0.9969, 0.5029, 0.9995], ["Ga", 0.1694, 0.8367, 0.9998], ["Ga", 0.9995, 0.0001, 0.9997], ["Ga", 0.1654, 0.3355, 0.0003], ["Ga", 0.3358, 0.6697, 0.0033], ["Ga", 0.3333, 0.1689, 0.9993], ["Ga", 0.4979, 0.4975, 0.0033], ["Ga", 0.6675, 0.8327, 0.0031], ["Ga", 0.5028, 0.0037, 0.0019], ["Ga", 0.6641, 0.3325, 0.9988], ["Ga", 0.8346, 0.6665, 0.0006], ["Ga", 0.8334, 0.1669, 0.999], ["N", 0.1649, 0.6675, 0.0136], ["N", 0.3343, 0.0027, 0.0138], ["N", 0.1661, 0.1681, 0.0126], ["N", 0.3316, 0.5009, 0.0148], ["N", 0.502, 0.8364, 0.0144], ["N", 0.4987, 0.3308, 0.0144], ["N", 0.6686, 0.6661, 0.0147], ["N", 0.8345, 0.0013, 0.014], ["N", 0.6693, 0.1686, 0.0135], ["N", 0.8311, 0.4986, 0.013], ["N", 0.0014, 0.8337, 0.0129], ["N", 0.9979, 0.3363, 0.0127], ["Ga", 0.1655, 0.6667, 0.055], ["Ga", 0.3332, 0.0006, 0.0549], ["Ga", 0.167, 0.1669, 0.0544], ["Ga", 0.3327, 0.4995, 0.0557], ["Ga", 0.5005, 0.8342, 0.0558], ["Ga", 0.5, 0.332, 0.0551], ["Ga", 0.6674, 0.6665, 0.0556], ["Ga", 0.8344, 0.0011, 0.055], ["Ga", 0.6678, 0.1675, 0.0547], ["Ga", 0.8328, 0.4993, 0.0546], ["Ga", 0.0004, 0.8336, 0.0546], ["Ga", 0.9995, 0.3337, 0.0544], ["N", 0.0, 0.5, 0.0683], ["N", 0.1667, 0.8333, 0.0683], ["N", 0.0, 0.0, 0.0683], ["N", 0.1667, 0.3333, 0.0683], ["N", 0.3333, 0.6667, 0.0683], ["N", 0.3333, 0.1667, 0.0683], ["N", 0.5, 0.5, 0.0683], ["N", 0.6667, 0.8333, 0.0683], ["N", 0.5, 0.0, 0.0683], ["N", 0.6667, 0.3333, 0.0683], ["N", 0.8333, 0.6667, 0.0683], ["N", 0.8333, 0.1667, 0.0683], ["Ga", 0.0, 0.5, 0.1096], ["Ga", 0.1667, 0.8333, 0.1096], ["Ga", 0.0, 0.0, 0.1096], ["Ga", 0.1667, 0.3333, 0.1096], ["Ga", 0.3333, 0.6667, 0.1096], ["Ga", 0.3333, 0.1667, 0.1096], ["Ga", 0.5, 0.5, 0.1096], ["Ga", 0.6667, 0.8333, 0.1096], ["Ga", 0.5, 0.0, 0.1096], ["Ga", 0.6667, 0.3333, 0.1096], ["Ga", 0.8333, 0.6667, 0.1096], ["Ga", 0.8333, 0.1667, 0.1096], ["N", 0.1667, 0.6667, 0.1231], ["N", 0.3333, 1.0, 0.1231], ["N", 0.1667, 0.1667, 0.1231], ["N", 0.3333, 0.5, 0.1231], ["N", 0.5, 0.8333, 0.1231], ["N", 0.5, 0.3333, 0.1231], ["N", 0.6667, 0.6667, 0.1231], ["N", 0.8333, 1.0, 0.1231], ["N", 0.6667, 0.1667, 0.1231], ["N", 0.8333, 0.5, 0.1231], ["N", 0.0, 0.8333, 0.1231], ["N", 1.0, 0.3333, 0.1231], ["Ga", 0.1667, 0.6667, 0.1644], ["Ga", 0.3333, 1.0, 0.1644], ["Ga", 0.1667, 0.1667, 0.1644], ["Ga", 0.3333, 0.5, 0.1644], ["Ga", 0.5, 0.8333, 0.1644], ["Ga", 0.5, 0.3333, 0.1644], ["Ga", 0.6667, 0.6667, 0.1644], ["Ga", 0.8333, 1.0, 0.1644], ["Ga", 0.6667, 0.1667, 0.1644], ["Ga", 0.8333, 0.5, 0.1644], ["Ga", 0.0, 0.8333, 0.1644], ["Ga", 1.0, 0.3333, 0.1644], ["N", 0.0, 0.5, 0.1779], ["N", 0.1667, 0.8333, 0.1779], ["N", 0.0, 0.0, 0.1779], ["N", 0.1667, 0.3333, 0.1779], ["N", 0.3333, 0.6667, 0.1779], ["N", 0.3333, 0.1667, 0.1779], ["N", 0.5, 0.5, 0.1779], ["N", 0.6667, 0.8333, 0.1779], ["N", 0.5, 0.0, 0.1779], ["N", 0.6667, 0.3333, 0.1779], ["N", 0.8333, 0.6667, 0.1779], ["N", 0.8333, 0.1667, 0.1779], ["Ga", 0.0, 0.5, 0.2192], ["Ga", 0.1667, 0.8333, 0.2192], ["Ga", 0.0, 0.0, 0.2192], ["Ga", 0.1667, 0.3333, 0.2192], ["Ga", 0.3333, 0.6667, 0.2192], ["Ga", 0.3333, 0.1667, 0.2192], ["Ga", 0.5, 0.5, 0.2192], ["Ga", 0.6667, 0.8333, 0.2192], ["Ga", 0.5, 0.0, 0.2192], ["Ga", 0.6667, 0.3333, 0.2192], ["Ga", 0.8333, 0.6667, 0.2192], ["Ga", 0.8333, 0.1667, 0.2192], ["N", 0.1667, 0.6667, 0.2327], ["N", 0.3333, 1.0, 0.2327], ["N", 0.1667, 0.1667, 0.2327], ["N", 0.3333, 0.5, 0.2327], ["N", 0.5, 0.8333, 0.2327], ["N", 0.5, 0.3333, 0.2327], ["N", 0.6667, 0.6667, 0.2327], ["N", 0.8333, 1.0, 0.2327], ["N", 0.6667, 0.1667, 0.2327], ["N", 0.8333, 0.5, 0.2327], ["N", 0.0, 0.8333, 0.2327], ["N", 1.0, 0.3333, 0.2327], ["H", 0.3333, 1.0, 0.2542], ["H", 0.1667, 0.1667, 0.2542], ["H", 0.3333, 0.5, 0.2542], ["H", 0.5, 0.8333, 0.2542], ["H", 0.6667, 0.6667, 0.2542], ["H", 0.6667, 0.1667, 0.2542], ["H", 0.8333, 0.5, 0.2542], ["H", 0.0, 0.8333, 0.2542], ["H", 1.0, 0.3333, 0.2542], ["O", 0.2249, 0.5603, 0.6793], ["La", 0.5598, 0.0283, 0.8063], ["O", 0.736, 0.1704, 0.7249], ["Ga", 0.8967, 0.5268, 0.6569], ["O", 0.1476, 0.6141, 0.8658], ["O", 0.0823, 0.644, 0.7428], ["La", 0.3001, 0.1903, 0.7762], ["Ga", 0.5019, 0.1658, 0.947], ["O", 0.9333, 0.1193, 0.6775], ["Ga", 0.6512, 0.148, 0.6402], ["La", 0.9379, 0.896, 0.779], ["O", 0.0658, 0.1633, 0.7946], ["Ga", 0.3428, 0.8439, 0.9475], ["Ga", 0.8265, 0.1944, 0.6904], ["O", 0.1709, 0.3648, 0.9618], ["O", 0.6079, 0.721, 0.7646], ["O", 0.7917, 0.6724, 0.7999], ["Ga", 0.9132, 0.6002, 0.9334], ["La", 0.9734, 0.7258, 0.8611], ["Ga", 0.2544, 0.4916, 0.7118], ["O", 0.3128, 0.1364, 0.6316], ["O", 0.838, 0.005, 0.9102], ["O", 0.4381, 0.2783, 0.6777], ["Ga", 0.1147, 0.2063, 0.8336], ["O", 0.1702, 0.2006, 0.911], ["Ga", 0.7878, 0.5839, 0.7077], ["O", 0.4895, 0.5321, 0.821], ["O", 0.5694, 0.0554, 0.8644], ["O", 0.3316, 0.6698, 0.6297], ["La", 0.7675, 0.9925, 0.8599], ["O", 0.6566, 0.3117, 0.6296], ["Ga", 0.6856, 0.9972, 0.7411], ["O", 0.8922, 0.2807, 0.8792], ["Ga", 0.6592, 0.2716, 0.7406], ["O", 0.9766, 0.3929, 0.7862], ["O", 0.0822, 0.4157, 0.7297], ["O", 0.8037, 0.1547, 0.8216], ["O", 0.6653, 0.2371, 0.7775], ["O", 0.602, 0.5567, 0.7113], ["O", 0.1044, 0.9555, 0.6762], ["O", 0.3997, 0.6658, 0.7202], ["O", 0.8282, 0.0438, 0.7661], ["O", 0.4921, 0.4206, 0.8768], ["O", 0.012, 0.5281, 0.9583], ["O", 0.8381, 0.1458, 0.9606], ["La", 0.9936, 0.2456, 0.9178], ["Ga", 0.6747, 0.7311, 0.7292], ["Ga", 0.1144, 0.5194, 0.7635], ["O", 0.9778, 0.6427, 0.6898], ["La", 0.7917, 0.4545, 0.7985], ["O", 0.8918, 0.4888, 0.8433], ["La", 0.3331, 0.6265, 0.8265], ["O", 0.802, 0.4534, 0.7316], ["Ga", 0.4632, 0.3709, 0.7112], ["O", 0.4916, 0.272, 0.7387], ["O", 0.8784, 0.6758, 0.6328], ["O", 0.7346, 0.7193, 0.8569], ["O", 0.1355, 0.3829, 0.8397], ["O", 0.614, 0.8344, 0.8205], ["O", 0.1648, 0.8453, 0.6289], ["O", 0.2838, 0.3427, 0.7122], ["Ga", 0.4476, 0.7288, 0.7568], ["Ga", 0.9809, 0.4987, 0.7141], ["O", 0.9896, 0.0577, 0.8533], ["O", 0.5013, 0.5059, 0.9651], ["Ga", 0.8183, 0.9782, 0.9478], ["O", 0.3423, 0.8327, 0.8234], ["O", 0.5877, 0.6215, 0.9157], ["O", 0.8198, 0.652, 0.9607], ["O", 0.6733, 0.8602, 0.6344], ["Ga", 0.5763, 0.6175, 0.8779], ["O", 0.4966, 0.4795, 0.6316], ["La", 0.1873, 0.1992, 0.6664], ["O", 0.1403, 0.992, 0.7525], ["La", 0.1395, 0.9887, 0.9251], ["O", 0.161, 0.3451, 0.6311], ["O", 0.2402, 0.9444, 0.8664], ["O", 0.855, 0.7526, 0.7284], ["La", 0.6876, 0.3132, 0.8754], ["O", 0.511, 0.9186, 0.7584], ["O", 0.4949, 0.0023, 0.9617], ["Ga", 0.4623, 0.3714, 0.8388], ["O", 0.0116, 0.5085, 0.6305], ["O", 0.6046, 0.338, 0.8305], ["O", 0.6689, 0.8775, 0.7117], ["O", 0.4471, 0.1355, 0.9098], ["O", 0.3321, 0.6851, 0.9634], ["Ga", 0.2899, 0.6571, 0.8909], ["O", 0.727, 0.4857, 0.6728], ["Ga", 0.2469, 0.9295, 0.8261], ["Ga", 0.0128, 0.8507, 0.6454], ["La", 0.3768, 0.3778, 0.9245], ["O", 0.2176, 0.5034, 0.9142], ["O", 0.3485, 0.83, 0.9089], ["O", 0.1901, 0.8511, 0.9607], ["La", 0.4724, 0.8039, 0.6736], ["O", 0.0088, 0.7588, 0.9111], ["O", 0.9082, 0.3811, 0.6819], ["O", 0.816, 0.1602, 0.6266], ["Ga", 0.8323, 0.0185, 0.6463], ["O", 0.3389, 0.9116, 0.6811], ["O", 0.0612, 0.8471, 0.818], ["O", 0.2926, 0.599, 0.7766], ["O", 0.8099, 0.4789, 0.9066], ["O", 0.3616, 0.0632, 0.8004], ["O", 0.4413, 0.67, 0.8724], ["Ga", 0.1769, 0.5262, 0.9503], ["O", 0.6525, 0.3166, 0.9606], ["O", 0.6594, 0.0701, 0.6728], ["O", 0.4805, 0.0015, 0.6281], ["O", 0.675, 0.8197, 0.9636], ["O", 0.9855, 0.9903, 0.9607], ["O", 0.2924, 0.2389, 0.8269], ["Ga", 0.6584, 0.6956, 0.8175], ["Ga", 0.32, 0.9851, 0.648], ["Ga", 0.9161, 0.1997, 0.7903], ["O", 0.9777, 0.9905, 0.6297], ["Ga", 0.4062, 0.9887, 0.8834], ["O", 0.3416, 0.1718, 0.9599], ["Ga", 0.6585, 0.6532, 0.95], ["Ga", 0.1756, 0.5115, 0.6435], ["La", 0.1501, 0.8554, 0.7166], ["Ga", 0.011, 0.4261, 0.8557], ["Ga", 0.5661, 0.3911, 0.6515]]}, "structure_after_r2scan": {"lattice_angstrom": [[9.567, 5.524, 0.0], [-9.567, 5.524, 0.0], [0.0, 0.0, 47.401]], "sites_fractional": [["Ga", 0.9975, 0.5007, 0.5911], ["Ga", 0.1647, 0.8314, 0.5902], ["Ga", 0.9965, 0.9999, 0.5903], ["Ga", 0.1666, 0.335, 0.5921], ["Ga", 0.3349, 0.6682, 0.5915], ["Ga", 0.3291, 0.162, 0.5928], ["Ga", 0.498, 0.4979, 0.5936], ["Ga", 0.6653, 0.8347, 0.5951], ["Ga", 0.4928, 0.9954, 0.5891], ["Ga", 0.6612, 0.3304, 0.59], ["Ga", 0.8343, 0.6671, 0.5939], ["Ga", 0.8331, 0.1678, 0.5883], ["N", 0.1653, 0.6656, 0.5778], ["N", 0.329, 0.9986, 0.577], ["N", 0.1649, 0.1673, 0.5789], ["N", 0.334, 0.5001, 0.5785], ["N", 0.5017, 0.8329, 0.5783], ["N", 0.4946, 0.3296, 0.5784], ["N", 0.6674, 0.6683, 0.5806], ["N", 0.8298, 0.9977, 0.5777], ["N", 0.6625, 0.1647, 0.5772], ["N", 0.8297, 0.4993, 0.5789], ["N", 0.9973, 0.8327, 0.5781], ["N", 0.0006, 0.336, 0.5777], ["Ga", 0.167, 0.6666, 0.537], ["Ga", 0.3326, 0.0004, 0.5365], ["Ga", 0.167, 0.1672, 0.5375], ["Ga", 0.3339, 0.5, 0.5376], ["Ga", 0.5009, 0.8328, 0.5372], ["Ga", 0.4985, 0.333, 0.5374], ["Ga", 0.6669, 0.6673, 0.5386], ["Ga", 0.8321, 0.9984, 0.5369], ["Ga", 0.6658, 0.1665, 0.5364], ["Ga", 0.8332, 0.5007, 0.5373], ["Ga", 0.9992, 0.8328, 0.5371], ["Ga", 0.0012, 0.3344, 0.5368], ["N", 0.0, 0.5, 0.5236], ["N", 0.1667, 0.8333, 0.5236], ["N", 0.0, 0.0, 0.5236], ["N", 0.1667, 0.3333, 0.5236], ["N", 0.3333, 0.6667, 0.5236], ["N", 0.3333, 0.1667, 0.5236], ["N", 0.5, 0.5, 0.5236], ["N", 0.6667, 0.8333, 0.5236], ["N", 0.5, 0.0, 0.5236], ["N", 0.6667, 0.3333, 0.5236], ["N", 0.8333, 0.6667, 0.5236], ["N", 0.8333, 0.1667, 0.5236], ["Ga", 0.0, 0.5, 0.4823], ["Ga", 0.1667, 0.8333, 0.4823], ["Ga", 0.0, 0.0, 0.4823], ["Ga", 0.1667, 0.3333, 0.4823], ["Ga", 0.3333, 0.6667, 0.4823], ["Ga", 0.3333, 0.1667, 0.4823], ["Ga", 0.5, 0.5, 0.4823], ["Ga", 0.6667, 0.8333, 0.4823], ["Ga", 0.5, 0.0, 0.4823], ["Ga", 0.6667, 0.3333, 0.4823], ["Ga", 0.8333, 0.6667, 0.4823], ["Ga", 0.8333, 0.1667, 0.4823], ["N", 0.1667, 0.6667, 0.4688], ["N", 0.3333, 1.0, 0.4688], ["N", 0.1667, 0.1667, 0.4688], ["N", 0.3333, 0.5, 0.4688], ["N", 0.5, 0.8333, 0.4688], ["N", 0.5, 0.3333, 0.4688], ["N", 0.6667, 0.6667, 0.4688], ["N", 0.8333, 1.0, 0.4688], ["N", 0.6667, 0.1667, 0.4688], ["N", 0.8333, 0.5, 0.4688], ["N", 0.0, 0.8333, 0.4688], ["N", 1.0, 0.3333, 0.4688], ["Ga", 0.1667, 0.6667, 0.4275], ["Ga", 0.3333, 1.0, 0.4275], ["Ga", 0.1667, 0.1667, 0.4275], ["Ga", 0.3333, 0.5, 0.4275], ["Ga", 0.5, 0.8333, 0.4275], ["Ga", 0.5, 0.3333, 0.4275], ["Ga", 0.6667, 0.6667, 0.4275], ["Ga", 0.8333, 1.0, 0.4275], ["Ga", 0.6667, 0.1667, 0.4275], ["Ga", 0.8333, 0.5, 0.4275], ["Ga", 0.0, 0.8333, 0.4275], ["Ga", 1.0, 0.3333, 0.4275], ["N", 0.0, 0.5, 0.414], ["N", 0.1667, 0.8333, 0.414], ["N", 0.0, 0.0, 0.414], ["N", 0.1667, 0.3333, 0.414], ["N", 0.3333, 0.6667, 0.414], ["N", 0.3333, 0.1667, 0.414], ["N", 0.5, 0.5, 0.414], ["N", 0.6667, 0.8333, 0.414], ["N", 0.5, 0.0, 0.414], ["N", 0.6667, 0.3333, 0.414], ["N", 0.8333, 0.6667, 0.414], ["N", 0.8333, 0.1667, 0.414], ["Ga", 0.0, 0.5, 0.3728], ["Ga", 0.1667, 0.8333, 0.3728], ["Ga", 0.0, 0.0, 0.3728], ["Ga", 0.1667, 0.3333, 0.3728], ["Ga", 0.3333, 0.6667, 0.3728], ["Ga", 0.3333, 0.1667, 0.3728], ["Ga", 0.5, 0.5, 0.3728], ["Ga", 0.6667, 0.8333, 0.3728], ["Ga", 0.5, 0.0, 0.3728], ["Ga", 0.6667, 0.3333, 0.3728], ["Ga", 0.8333, 0.6667, 0.3728], ["Ga", 0.8333, 0.1667, 0.3728], ["N", 0.1667, 0.6667, 0.3592], ["N", 0.3333, 1.0, 0.3592], ["N", 0.1667, 0.1667, 0.3592], ["N", 0.3333, 0.5, 0.3592], ["N", 0.5, 0.8333, 0.3592], ["N", 0.5, 0.3333, 0.3592], ["N", 0.6667, 0.6667, 0.3592], ["N", 0.8333, 1.0, 0.3592], ["N", 0.6667, 0.1667, 0.3592], ["N", 0.8333, 0.5, 0.3592], ["N", 0.0, 0.8333, 0.3592], ["N", 1.0, 0.3333, 0.3592], ["H", 0.3333, 1.0, 0.3377], ["H", 0.1667, 0.1667, 0.3377], ["H", 0.3333, 0.5, 0.3377], ["H", 0.5, 0.8333, 0.3377], ["H", 0.6667, 0.6667, 0.3377], ["H", 0.6667, 0.1667, 0.3377], ["H", 0.8333, 0.5, 0.3377], ["H", 0.0, 0.8333, 0.3377], ["H", 1.0, 0.3333, 0.3377], ["Ga", 0.9987, 0.503, 0.9988], ["Ga", 0.1724, 0.8366, 0.0], ["Ga", 0.0011, 1.0, 0.9982], ["Ga", 0.1667, 0.334, 0.9993], ["Ga", 0.3357, 0.6666, 0.0028], ["Ga", 0.3367, 0.1687, 0.9991], ["Ga", 0.5003, 0.4973, 0.0032], ["Ga", 0.6692, 0.833, 0.0031], ["Ga", 0.5051, 0.0034, 0.0021], ["Ga", 0.6676, 0.3337, 0.999], ["Ga", 0.8359, 0.667, 0.0004], ["Ga", 0.8359, 0.1676, 0.9981], ["N", 0.1664, 0.6666, 0.0137], ["N", 0.3369, 0.003, 0.0142], ["N", 0.1681, 0.1673, 0.0122], ["N", 0.3329, 0.4993, 0.0146], ["N", 0.502, 0.8344, 0.0143], ["N", 0.5015, 0.3309, 0.0145], ["N", 0.6703, 0.6664, 0.0149], ["N", 0.8371, 0.0019, 0.0138], ["N", 0.6719, 0.1688, 0.0136], ["N", 0.8342, 0.5001, 0.013], ["N", 0.0036, 0.8345, 0.0127], ["N", 0.0003, 0.3369, 0.0124], ["Ga", 0.1655, 0.6664, 0.0548], ["Ga", 0.3336, 0.0008, 0.0549], ["Ga", 0.167, 0.1667, 0.0539], ["Ga", 0.3326, 0.4992, 0.0553], ["Ga", 0.5003, 0.8338, 0.0555], ["Ga", 0.5002, 0.3319, 0.055], ["Ga", 0.6676, 0.6665, 0.0555], ["Ga", 0.835, 0.0015, 0.0546], ["Ga", 0.6683, 0.1676, 0.0545], ["Ga", 0.8334, 0.4996, 0.0544], ["Ga", 0.0006, 0.834, 0.0542], ["Ga", 0.9997, 0.3338, 0.0539], ["N", 0.0, 0.5, 0.0683], ["N", 0.1667, 0.8333, 0.0683], ["N", 0.0, 0.0, 0.0683], ["N", 0.1667, 0.3333, 0.0683], ["N", 0.3333, 0.6667, 0.0683], ["N", 0.3333, 0.1667, 0.0683], ["N", 0.5, 0.5, 0.0683], ["N", 0.6667, 0.8333, 0.0683], ["N", 0.5, 0.0, 0.0683], ["N", 0.6667, 0.3333, 0.0683], ["N", 0.8333, 0.6667, 0.0683], ["N", 0.8333, 0.1667, 0.0683], ["Ga", 0.0, 0.5, 0.1096], ["Ga", 0.1667, 0.8333, 0.1096], ["Ga", 0.0, 0.0, 0.1096], ["Ga", 0.1667, 0.3333, 0.1096], ["Ga", 0.3333, 0.6667, 0.1096], ["Ga", 0.3333, 0.1667, 0.1096], ["Ga", 0.5, 0.5, 0.1096], ["Ga", 0.6667, 0.8333, 0.1096], ["Ga", 0.5, 0.0, 0.1096], ["Ga", 0.6667, 0.3333, 0.1096], ["Ga", 0.8333, 0.6667, 0.1096], ["Ga", 0.8333, 0.1667, 0.1096], ["N", 0.1667, 0.6667, 0.1231], ["N", 0.3333, 1.0, 0.1231], ["N", 0.1667, 0.1667, 0.1231], ["N", 0.3333, 0.5, 0.1231], ["N", 0.5, 0.8333, 0.1231], ["N", 0.5, 0.3333, 0.1231], ["N", 0.6667, 0.6667, 0.1231], ["N", 0.8333, 1.0, 0.1231], ["N", 0.6667, 0.1667, 0.1231], ["N", 0.8333, 0.5, 0.1231], ["N", 0.0, 0.8333, 0.1231], ["N", 1.0, 0.3333, 0.1231], ["Ga", 0.1667, 0.6667, 0.1644], ["Ga", 0.3333, 1.0, 0.1644], ["Ga", 0.1667, 0.1667, 0.1644], ["Ga", 0.3333, 0.5, 0.1644], ["Ga", 0.5, 0.8333, 0.1644], ["Ga", 0.5, 0.3333, 0.1644], ["Ga", 0.6667, 0.6667, 0.1644], ["Ga", 0.8333, 1.0, 0.1644], ["Ga", 0.6667, 0.1667, 0.1644], ["Ga", 0.8333, 0.5, 0.1644], ["Ga", 0.0, 0.8333, 0.1644], ["Ga", 1.0, 0.3333, 0.1644], ["N", 0.0, 0.5, 0.1779], ["N", 0.1667, 0.8333, 0.1779], ["N", 0.0, 0.0, 0.1779], ["N", 0.1667, 0.3333, 0.1779], ["N", 0.3333, 0.6667, 0.1779], ["N", 0.3333, 0.1667, 0.1779], ["N", 0.5, 0.5, 0.1779], ["N", 0.6667, 0.8333, 0.1779], ["N", 0.5, 0.0, 0.1779], ["N", 0.6667, 0.3333, 0.1779], ["N", 0.8333, 0.6667, 0.1779], ["N", 0.8333, 0.1667, 0.1779], ["Ga", 0.0, 0.5, 0.2192], ["Ga", 0.1667, 0.8333, 0.2192], ["Ga", 0.0, 0.0, 0.2192], ["Ga", 0.1667, 0.3333, 0.2192], ["Ga", 0.3333, 0.6667, 0.2192], ["Ga", 0.3333, 0.1667, 0.2192], ["Ga", 0.5, 0.5, 0.2192], ["Ga", 0.6667, 0.8333, 0.2192], ["Ga", 0.5, 0.0, 0.2192], ["Ga", 0.6667, 0.3333, 0.2192], ["Ga", 0.8333, 0.6667, 0.2192], ["Ga", 0.8333, 0.1667, 0.2192], ["N", 0.1667, 0.6667, 0.2327], ["N", 0.3333, 1.0, 0.2327], ["N", 0.1667, 0.1667, 0.2327], ["N", 0.3333, 0.5, 0.2327], ["N", 0.5, 0.8333, 0.2327], ["N", 0.5, 0.3333, 0.2327], ["N", 0.6667, 0.6667, 0.2327], ["N", 0.8333, 1.0, 0.2327], ["N", 0.6667, 0.1667, 0.2327], ["N", 0.8333, 0.5, 0.2327], ["N", 0.0, 0.8333, 0.2327], ["N", 1.0, 0.3333, 0.2327], ["H", 0.3333, 1.0, 0.2542], ["H", 0.1667, 0.1667, 0.2542], ["H", 0.3333, 0.5, 0.2542], ["H", 0.5, 0.8333, 0.2542], ["H", 0.6667, 0.6667, 0.2542], ["H", 0.6667, 0.1667, 0.2542], ["H", 0.8333, 0.5, 0.2542], ["H", 0.0, 0.8333, 0.2542], ["H", 1.0, 0.3333, 0.2542], ["O", 0.2157, 0.561, 0.6793], ["La", 0.5533, 0.0277, 0.8073], ["O", 0.7312, 0.1689, 0.7256], ["Ga", 0.8941, 0.523, 0.6574], ["O", 0.1587, 0.6278, 0.8672], ["O", 0.0744, 0.6399, 0.7434], ["La", 0.3033, 0.1961, 0.7796], ["Ga", 0.5143, 0.1666, 0.9474], ["O", 0.9289, 0.1167, 0.6779], ["Ga", 0.6501, 0.1473, 0.6407], ["La", 0.9476, 0.8995, 0.782], ["O", 0.0574, 0.1561, 0.799], ["Ga", 0.3516, 0.8401, 0.9483], ["Ga", 0.8223, 0.1918, 0.6914], ["O", 0.1731, 0.3602, 0.9609], ["O", 0.5829, 0.6995, 0.7634], ["O", 0.7817, 0.6688, 0.796], ["Ga", 0.9115, 0.5984, 0.9336], ["La", 0.9601, 0.7204, 0.8649], ["Ga", 0.2466, 0.4917, 0.7115], ["O", 0.3102, 0.1365, 0.6316], ["O", 0.8163, 0.9932, 0.9098], ["O", 0.4353, 0.2757, 0.678], ["Ga", 0.1141, 0.2193, 0.8369], ["O", 0.1919, 0.1965, 0.9104], ["Ga", 0.7822, 0.5816, 0.7076], ["O", 0.476, 0.5142, 0.8144], ["O", 0.5741, 0.05, 0.8641], ["O", 0.3298, 0.668, 0.6298], ["La", 0.753, 0.9691, 0.8598], ["O", 0.6529, 0.3092, 0.6297], ["Ga", 0.6843, 0.9976, 0.7421], ["O", 0.9021, 0.3167, 0.883], ["Ga", 0.6522, 0.2704, 0.7411], ["O", 0.9651, 0.3827, 0.7859], ["O", 0.0759, 0.4123, 0.7298], ["O", 0.7929, 0.1392, 0.8223], ["O", 0.6557, 0.2353, 0.778], ["O", 0.5965, 0.556, 0.711], ["O", 0.103, 0.9554, 0.6762], ["O", 0.39, 0.6676, 0.7196], ["O", 0.8266, 0.0382, 0.7666], ["O", 0.5008, 0.4355, 0.876], ["O", 0.0121, 0.5275, 0.9577], ["O", 0.8433, 0.1481, 0.96], ["La", 0.0021, 0.2245, 0.9108], ["Ga", 0.6727, 0.7297, 0.7291], ["Ga", 0.1041, 0.5125, 0.764], ["O", 0.974, 0.6403, 0.6899], ["La", 0.787, 0.4526, 0.7993], ["O", 0.8955, 0.4986, 0.8432], ["La", 0.3339, 0.632, 0.827], ["O", 0.7949, 0.4501, 0.7313], ["Ga", 0.4574, 0.3697, 0.7114], ["O", 0.4847, 0.2728, 0.7395], ["O", 0.8781, 0.6749, 0.6327], ["O", 0.7557, 0.742, 0.8621], ["O", 0.1362, 0.3978, 0.8392], ["O", 0.5982, 0.8165, 0.8177], ["O", 0.1644, 0.8466, 0.629], ["O", 0.2795, 0.3456, 0.7103], ["Ga", 0.4322, 0.7289, 0.756], ["Ga", 0.9747, 0.4963, 0.7146], ["O", 0.9919, 0.1101, 0.8635], ["O", 0.5097, 0.5038, 0.9653], ["Ga", 0.818, 0.9799, 0.9475], ["O", 0.3339, 0.8345, 0.8242], ["O", 0.5762, 0.6306, 0.9168], ["O", 0.8209, 0.6529, 0.9609], ["O", 0.6709, 0.8593, 0.6343], ["Ga", 0.5899, 0.6309, 0.8789], ["O", 0.4988, 0.4807, 0.6314], ["La", 0.1823, 0.1977, 0.6667], ["O", 0.1443, 0.9925, 0.7543], ["La", 0.1595, 0.9878, 0.9254], ["O", 0.1598, 0.3443, 0.6312], ["O", 0.2475, 0.9545, 0.8699], ["O", 0.851, 0.7511, 0.7279], ["La", 0.6891, 0.3156, 0.8763], ["O", 0.5087, 0.9186, 0.759], ["O", 0.5023, 0.001, 0.9622], ["Ga", 0.4632, 0.3767, 0.8389], ["O", 0.0085, 0.5063, 0.6305], ["O", 0.6036, 0.3375, 0.8316], ["O", 0.663, 0.8751, 0.7128], ["O", 0.469, 0.1429, 0.9099], ["O", 0.3288, 0.6753, 0.9631], ["Ga", 0.3015, 0.6608, 0.8915], ["O", 0.724, 0.4855, 0.6725], ["Ga", 0.2428, 0.9343, 0.83], ["Ga", 0.0112, 0.8487, 0.6457], ["La", 0.3871, 0.382, 0.9242], ["O", 0.2241, 0.5001, 0.9129], ["O", 0.3605, 0.8331, 0.9098], ["O", 0.2013, 0.8519, 0.9615], ["La", 0.4671, 0.8047, 0.6741], ["O", 0.0214, 0.7588, 0.913], ["O", 0.9032, 0.3776, 0.6821], ["O", 0.8128, 0.1572, 0.6267], ["Ga", 0.8294, 0.0164, 0.6468], ["O", 0.336, 0.9121, 0.6815], ["O", 0.0569, 0.8613, 0.8221], ["O", 0.2832, 0.6, 0.7768], ["O", 0.7946, 0.5042, 0.9048], ["O", 0.3574, 0.0683, 0.8039], ["O", 0.454, 0.6831, 0.8714], ["Ga", 0.1723, 0.5163, 0.9486], ["O", 0.6639, 0.3194, 0.9608], ["O", 0.6565, 0.0682, 0.6732], ["O", 0.4787, 0.002, 0.6284], ["O", 0.678, 0.8207, 0.9641], ["O", 0.9882, 0.9901, 0.9592], ["O", 0.287, 0.2394, 0.8308], ["Ga", 0.6245, 0.6796, 0.8018], ["Ga", 0.3181, 0.9864, 0.6486], ["Ga", 0.9091, 0.192, 0.7918], ["O", 0.9746, 0.9882, 0.6299], ["Ga", 0.416, 0.9898, 0.8844], ["O", 0.3526, 0.171, 0.9599], ["Ga", 0.6608, 0.6558, 0.9495], ["Ga", 0.1728, 0.5105, 0.6435], ["La", 0.1414, 0.8539, 0.7177], ["Ga", 0.0198, 0.4457, 0.8574], ["Ga", 0.5626, 0.3889, 0.6518]]}, "definitions": "The barrier for holes is the channel's valence edge less the insulator's, and that for electrons is the insulator's conduction edge less the channel's. By our own rule, the glass's valence edge passes over one filled level for every 20 anions, which in oxides usually puts it 0.2 to 0.7 eV under the highest, and with nitrogen can put it further. Its conduction edge passes over up to as many empty levels that are spread over fewer than ten atoms.", "run_times": ["r²SCAN and HSE06 on the channel's crystal (4 atoms): 11 s on 16 vCPUs (Intel Xeon).", "melt, quench and vibrations of the glass with PET-MAD, 6 runs (110 atoms): 2,266 to 2,457 s each on 4 vCPUs (AMD EPYC).", "r²SCAN relaxation of the glass in the DFT code, 6 runs (110 atoms): 172 to 294 s each on 16 vCPUs (AMD EPYC, Intel Xeon).", "levels of the glass in the DFT code, once with HSE06 and twice with dielectric-dependent PBE0, 6 runs (110 atoms): 344 to 837 s each on 16 vCPUs (AMD EPYC, Intel Xeon).", "melt and quench of the insulator on the channel with PET-MAD, 10 runs (292 atoms): 1,285 to 3,091 s each on 16 vCPUs (AMD EPYC).", "r²SCAN relaxation of the stack in the DFT code, 10 runs (382 atoms): 382 to 869 s each on 16 vCPUs (Intel Xeon)."]}